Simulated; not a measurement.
{"formula": "CsK2Mg2F7", "space_group": "I4/mmm", "property": "relaxed structure and formation energy", "method": {"name": "r²SCAN", "program": "dft", "known_error": "On oxides and halides in our tests, it missed measured formation enthalpies by 0.07 eV per atom and volumes by 1% on average. Its competing phases and elements may have used any of our builds. Put on one zero, their energies agreed within 0.13 meV per atom in nine of ten, but about one magnetic run in fifty ended in another state."}, "notes": ["A learned potential took the relaxation's first steps, and DFT finished it. No distortion of lower symmetry was looked for, except any that an order of spins or orbitals brings, so the crystal may be unstable against one.", "The hull is built from a list of measured and predicted phases of these elements, in the same method. Most of those were relaxed by a learned potential and then loosely by DFT, which in a few left the potential's cell as it was.", "A label such as F1 counts that element's sites, in the structure's order.", "The formation energy is relative to bcc Cs, bcc K, hcp Mg and F₂ molecules.", "Our list of phases has no other structure of this formula, so none was compared.", "The gap of a halide in r²SCAN is typically 25 to 35% too narrow, by our tests."], "values": {"formation_energy_eV_per_atom": -3.415, "energy_above_hull_meV_per_atom": 42, "cohesive_energy_eV_per_atom": 4.41, "band_gap_eV": 7.49, "gap_is_direct": false, "least_direct_gap_eV": 7.64, "density_g_per_cm3": 3.65, "volume_Å3_per_atom": 14.87, "magnetic_order": "none", "dimensions_of_bonding": 3, "is_polar": false, "nearest_neighbours_Å": {"Mg–F": 1.97, "K–F": 2.61, "Cs–F": 2.88}, "neighbours": {"Cs": "12 F (4 at 2.88 and 8 at 2.98 Å) [CsF₁₂ cuboctahedron]", "K": "9 F (1 at 2.61, 4 at 2.76 and 4 at 2.88 Å)", "Mg": "6 F (1 at 1.97, 4 at 2.04 and 1 at 2.15 Å) [MgF₆ octahedron]", "F1": "2 Mg at 2.15 Å (180° apart) and 4 Cs at 2.88 Å", "F2": "1 Mg at 1.97 Å and 5 K (1 at 2.61 and 4 at 2.88 Å)", "F3": "2 Mg at 2.04 Å (178° apart), 2 K at 2.76 Å and 2 Cs at 2.98 Å"}, "shortest_distances_of_other_pairs_Å": {"K–Mg": 3.45, "Cs–Mg": 3.59, "K–K": 3.93}, "lowest_mixture_of_other_formulas": [{"formula": "KMgF3", "space_group": "Pm-3m", "share_of_atoms": 0.833, "formation_energy_eV_per_atom": -3.577, "structure_is_from": "the Materials Project"}, {"formula": "CsF", "space_group": "Fm-3m", "share_of_atoms": 0.167, "formation_energy_eV_per_atom": -2.856, "structure_is_from": "the Materials Project"}], "energy_above_that_mixture_meV_per_atom": 42}, "structure": {"cell": {"a": 4.071, "c": 21.536}, "sites": [["Cs", "2a", 0, 0, 0], ["K", "4e", 0, 0, 0.1877], ["Mg", "4e", 0, 0, 0.4002], ["F", "2b", 0, 0, 0.5], ["F", "4e", 0, 0, 0.3088], ["F", "8g", 0, 0.5, 0.1011]], "relaxed_in": "r²SCAN", "before_relaxation": {"source": "a calculated one, made by putting other elements into a structure from the Materials Project or the Crystallography Open Database and relaxing it with the learned potential PET-OMat", "space_group": "I4/mmm", "cell": {"a": 4.157, "c": 21.65}, "sites": [["Cs", "2a", 0, 0, 0], ["K", "4e", 0, 0, 0.1873], ["Mg", "4e", 0, 0, 0.4002], ["F", "2b", 0, 0, 0.5], ["F", "4e", 0, 0, 0.3084], ["F", "8g", 0, 0.5, 0.1009]]}}, "notes_on_the_results": {"notes": ["Through its 6 F, Mg shares corners with 5 Mg (Mg–F–Mg 178 to 180°). That count leaves out Cs and K.", "No moments survive from a start with parallel spins.", "The band gap is indirect, from the zone-boundary point k = (0.5, 0.5, 0) to Γ. The least direct gap lies at Γ. Here k is in the reciprocal axes of the conventional cell."]}, "run_times": {"relaxation_and_ground_state": ["The learned potential PET-MAD, first guess at the structure, which DFT may not use (12 atoms): 11 s on 4 vCPUs (AMD EPYC).", "r²SCAN single point, 2 runs (12 atoms): 12 s (243 k-points) and 14 s (64 k-points, spin-polarised) on 4 vCPUs (Intel Xeon).", "r²SCAN relaxation (12 atoms, 64 k-points, 4 steps): 10 s on 4 vCPUs (Intel Xeon).", "r²SCAN single point with band energies, 3 runs (12 atoms, 64 k-points): from 11 s (bands at 10 k-points) to 14 s (bands at 52 k-points) on 4 vCPUs (Intel Xeon), summing to 36 s.", "Together these used 5.5 vCPU-minutes."]}}